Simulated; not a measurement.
{"formula": "La5CoSb2", "space_group": "Pbam", "property": "relaxed structure and formation energy", "method": {"name": "r²SCAN+rVV10", "program": "dft"}, "notes": ["A learned potential took the relaxation's first steps, and DFT finished it. No distortion of lower symmetry was looked for, except any that an order of spins or orbitals brings, so the crystal may be unstable against one.", "The values with spin–orbit coupling rest on a further run, with no atom moved. All the others leave it out.", "The hull is built from a list of measured and predicted phases of these elements, in the same method. Most of those were relaxed by a learned potential and then loosely by DFT, which in a few left the potential's cell as it was.", "In our tests the cohesive energies of 22 transition metals missed by 0.4 eV per atom on average, and a compound carries its elements' errors in proportion.", "The states at the Fermi level are averaged over about 0.1 eV.", "A label such as La1 counts that element's sites, in the structure's order.", "r²SCAN puts the magnetic metals Cr, Fe and Co too low in energy beside many of their compounds, so one that has been made can seem unstable, most of all where that element is among its competing phases. In our tests, the formation energies of CoSb, Co₂P, Zr₂Co, HfCo₂, FeGe, FeSi and Cr₃Si lay about 0.1 to 0.2 eV per atom above measured ones, but those of Pt's alloys with Cr or Fe (CrPt₃, FePt, FePt₃ and Fe₃Pt) lay about as far below."], "structure": {"cell": {"a": 8.259, "b": 12.498, "c": 4.728}, "sites": [["La", "2a", 0, 0, 0], ["La", "4g", 0.1096, 0.3143, 0], ["La", "4h", 0.2046, 0.5586, 0.5], ["Co", "2c", 0, 0.5, 0], ["Sb", "4h", 0.0939, 0.8235, 0.5]], "relaxed_in": "r²SCAN+rVV10", "before_relaxation": {"source": "a calculated one from the Alexandria database", "space_group": "Pbam", "cell": {"a": 8.315, "b": 12.627, "c": 4.71}, "sites": [["La", "2a", 0, 0, 0], ["La", "4g", 0.1164, 0.3115, 0], ["La", "4h", 0.1989, 0.5592, 0.5], ["Co", "2c", 0, 0.5, 0], ["Sb", "4h", 0.0895, 0.8243, 0.5]]}}, "values": {"formation_energy_eV_per_atom": -0.838, "energy_above_hull_meV_per_atom": 0, "cohesive_energy_eV_per_atom": 4.8, "band_gap_eV": 0.0, "states_at_fermi_level_per_eV_per_atom": 0.73, "unenhanced_sommerfeld_coefficient_mJ_per_K2_per_mol_of_atoms": 1.71, "density_g_per_cm3": 6.78, "volume_Å3_per_atom": 30.5, "magnetic_order": "none", "formation_energy_with_spin_orbit_eV_per_atom": -0.839, "band_gap_with_spin_orbit_eV": 0.0, "states_at_fermi_level_with_spin_orbit_per_eV_per_atom": 0.73, "dimensions_of_bonding": 3, "is_polar": false, "nearest_neighbours_Å": {"La–Co": 2.49, "La–Sb": 3.33}, "neighbours": {"La1": "4 Sb at 3.33 Å and 8 La (4 at 3.48, 2 at 3.97 and 2 at 4.03 Å)", "La2": "1 Co at 2.49 Å, 4 Sb (2 at 3.37 and 2 at 3.41 Å) and 6 La at 3.85 to 4.03 Å", "La3": "2 Co at 3.00 Å (104° apart), 3 Sb (1 at 3.38, 1 at 3.43 and 1 at 3.54 Å) and 7 La at 3.48 to 3.94 Å", "Co": "6 La (2 at 2.49 and 4 at 3.00 Å, the nearest two 180° apart) [octahedron, uneven bonds, angles 76 to 104°]", "Sb": "9 La at 3.33 to 3.54 Å"}, "lowest_mixture_of_other_formulas": [{"formula": "La2Sb", "space_group": "I4/mmm", "share_of_atoms": 0.75, "formation_energy_eV_per_atom": -1.091, "structure_is_from": "the Materials Project"}, {"formula": "LaCo", "space_group": "P6_3/mmc", "share_of_atoms": 0.25, "formation_energy_eV_per_atom": -0.054, "structure_is_from": "our own calculations"}], "energy_above_that_mixture_meV_per_atom": -6}, "notes_on_the_results": {"notes": ["The formation energy is relative to double hcp La, ferromagnetic fcc Co (lower in r²SCAN+rVV10 than its usual form) and rhombohedral Sb.", "No other structure of this formula was found to lie lower.", "No lower state came from starting with parallel or opposed spins. The first, coarse run had moments, which died in the relaxation."], "on_the_method": {"known_error": "On compounds with a large volume per atom in our tests, it missed measured formation enthalpies by 0.06 eV per atom and volumes by 1.7% on average. Its competing phases and elements may have used any of our builds. Put on one zero, their energies agreed within 0.13 meV per atom in nine of ten, but about one magnetic run in fifty ended in another state."}}, "run_times": {"relaxation_and_ground_state": ["The learned potential PET-OMat, first guess at the structure, which DFT may not use (16 atoms): 9 s on 4 vCPUs (AMD EPYC).", "r²SCAN+rVV10 single point (16 atoms, 24 k-points, spin-polarised): 52 s on 4 vCPUs (AMD EPYC).", "r²SCAN+rVV10 single point, 18 runs: from 12 s (16 atoms, 120 k-points, light settings) to 1.9 min (32 atoms, 60 k-points, spin-polarised, light settings) on 16 vCPUs (AMD EPYC), summing to 14 min.", "r²SCAN+rVV10 relaxation, 2 runs (16 atoms, 96 k-points, spin-polarised, 10 steps): 2.6 to 2.7 min each on 16 vCPUs (AMD EPYC).", "r²SCAN+rVV10 single point with band energies (16 atoms, 120 k-points, bands at 108 k-points): 46 s on 16 vCPUs (AMD EPYC).", "r²SCAN+rVV10 single point with density of states (16 atoms, 54 k-points, 432-point k-mesh for the density of states): 29 s on 16 vCPUs (AMD EPYC).", "r²SCAN+rVV10+SOC single point with density of states (16 atoms, 54 k-points, 432-point k-mesh for the density of states): 2.1 min on 16 vCPUs (AMD EPYC).", "Together these used 6.1 vCPU-hours."]}}